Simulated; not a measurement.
{"formula": "GaTaO4", "space_group": "C2/m", "property": "refractive index and optical absorption", "method": {"name": "r²SCAN by independent particles, moved to HSE06's gap, without excitons, local fields, phonons or spin–orbit coupling", "program": "dft", "known_error": "In our tests on 54 crystals with direct gaps over 1.2 eV, it missed the refractive index measured below the gap by 3% on average, while Abbe numbers were about a quarter too high, and absorption near the edge was often only half the measured."}, "notes": ["The onsets share the error of HSE06's gap. In our tests on 35 oxides of early transition metals to which it gave over 4 eV, HSE06's gap was always wider than the measured one, mostly an edge of absorption, by 1.0 eV on average.", "Coordinates of k are in the reciprocal axes of the conventional cell.", "The remaining notes are on the crystal's structure and ground state.", "In a wide-gap oxide of Ti, V, Nb, Ta, Mo or W, the gap in r²SCAN is typically 0 to 15% below the measured edge of absorption, by our tests."], "caution": "The crystal's structure or ground state is in some doubt; see the notes after the results.", "structure": {"cell": {"a": 12.487, "b": 3.753, "c": 6.683, "beta": 106.94}, "sites": [["Ga", "4i", 0.0938, 0, 0.1951], ["Ta", "4i", 0.1911, 0, 0.769], ["O", "4i", 0.0647, 0, 0.8818], ["O", "4i", 0.1259, 0, 0.4925], ["O", "4i", 0.2722, 0, 0.1543], ["O", "4i", 0.3556, 0, 0.7932]], "relaxed_in": "r²SCAN", "starting_structure": "a calculated one from the Alexandria database"}, "values": {"refractive_index_at_long_wavelengths": 1.94, "electronic_permittivity": 3.78, "refractive_index_at_589_nm": 1.98, "refractive_index_at_589_nm_by_polarisation": {"along b": 1.95, "along a": 1.99, "perpendicular to the ab plane": 2.0}, "birefringence_at_long_wavelengths": 0.052, "birefringence_at_589_nm": 0.052, "abbe_number": 40, "onset_of_direct_absorption_at_1_per_μm_eV": 5.68, "onset_above_band_gap_eV": 0.26, "onset_of_direct_absorption_at_10_per_μm_eV": 6.21, "direct_absorption_at_589_nm_per_μm": 0, "efficiency_of_an_ideal_solar_cell_0.5_μm_thick_by_direct_absorption_percent": 0.0}, "ground_state": {"method": "r²SCAN", "program": "dft", "energy_above_hull_meV_per_atom": 58, "magnetic_order": "none"}, "notes_on_the_results": {"notes": ["Every transition is moved up by 1.16 eV, which makes the least direct gap 5.61 eV, as in HSE06. The band gap in HSE06 is 5.42 eV, and without phonons nothing is absorbed between the two.", "The transition across r²SCAN's least direct gap, at the zone-boundary point k = (0, 0, 0.5), is forbidden or nearly so: its Kane energy 2|p|²/m is under 0.01 eV. The first transition at that point whose mean Kane energy is 1 eV or more lies 0.76 eV higher.", "Some polarisation reaches 1 per μm at 5.62 eV, and at 5.90 eV all of them do, a spread of 0.28 eV. The first polarisation lies along b and the last nearly perpendicular to the bc plane, 90° apart.", "Up to 13 eV, the mean ε₂, smoothed, has peaks of 4.1 at 6.6 eV, 4.8 at 8.4 eV and 4.0 at 10.2 eV.", "The remaining notes are on the crystal's structure and ground state.", "The crystal lies 58 meV per atom above another structure of this formula, one built by analogy with a form of InTaO₄, in space group P2/c."]}, "run_times": {"this_property": ["HSE06 single point with band energies (12 atoms, 36 k-points, bands at 6 k-points): 14 s on 16 vCPUs (AMD EPYC).", "r²SCAN single point with independent-particle optics, 2 runs (12 atoms, 120 k-points): 16 s (1 k-point for the optics, 31 empty bands) and 6.0 min (44 empty bands) on 4 vCPUs (AMD EPYC).", "Together these used 29 vCPU-minutes."]}}